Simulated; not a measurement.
{"formula": "Ba2NpSe2S2", "space_group": "I4/mmm", "property": "Mössbauer parameters", "of": {"nucleus": "237Np"}, "method": {"name": "r²SCAN+rVV10", "program": "dft", "known_error": "In our tests its isomer shifts missed 6 measured ones by 6 mm/s on average, of a range of 92."}, "notes": ["The parameters are for atoms at rest. They are calculated with harder PAW data than usual. Velocities are for the γ ray of 59.54 keV. The coupling is eQVzz, for the ground level's tabulated quadrupole moment Q of +3886 mb (Stone, IAEA, INDC(NDS)-0833, 2021).", "The isomer shift is against NpAl₂, from the density at the nucleus by a straight line that is fitted to the measured shifts of 6 sites. So few sites, of which only one is in a metal, make the known error itself unsure. The one of Np(VI) was missed by 16 mm/s when it was left out of the fit. We haven't compared this nucleus's calculated couplings with measured ones.", "Spin–orbit coupling is left out, which can move the gradients at and beside Np. In our tests it moved some heavy elements' by next to nothing, and Bi's in Bi₂Se₃ by over half.", "The gradients are those of the magnetic state, whose order, uneven filling of the orbitals or slight distortion can give a site a gradient or an asymmetry that the structure's symmetry forbids.", "The remaining notes are on the crystal's structure and ground state.", "A partly filled 5f shell has several states in r²SCAN, and a calculation can end in one that is up to 0.1 eV per atom above the lowest, with another gap and another ranking of the magnetic orders.", "The ground state's moments on neptunium are the spins alone, without the orbital moments that spin–orbit coupling brings. The real moments on neptunium, and their order, may be quite different, or they may vanish.", "r²SCAN puts the filled 5f levels of neptunium too high and the empty ones too low, so the real gap may be much wider than r²SCAN's.", "With spin–orbit coupling a gap in r²SCAN+rVV10 is usually too narrow, so it needn't be nearer the real one than the gap without.", "r²SCAN+rVV10 can choose the wrong magnetic order, or give one to a crystal that really has none."], "caution": "The crystal's structure or ground state is in some doubt; see the notes after the results.", "structure": {"cell": {"a": 5.179, "c": 16.5}, "sites": [["Ba", "4e", 0, 0, 0.3617], ["Np", "2a", 0, 0, 0], ["Se", "4e", 0, 0, 0.1692], ["S", "4c", 0, 0.5, 0]], "relaxed_in": "r²SCAN+rVV10", "starting_structure": "a calculated one from the Alexandria database"}, "values": {"sites": {"Np": {"isomer_shift_mm_per_s": -7, "quadrupole_coupling_mm_per_s": null}}}, "ground_state": {"method": "r²SCAN+rVV10", "program": "dft", "energy_above_hull_meV_per_atom": 22, "magnetic_order": "antiferromagnetic", "kind_of_order_is_decided_in_this_method": false}, "notes_on_the_results": {"notes": ["At Np the calculation gives a quadrupole coupling eQVzz of +23.43 mm/s, from Vzz = +12.0 along c (towards a neighbouring Se) and η = 0.05, with Vzz in 10²¹ V/m².", "No quadrupole coupling is given as a value, since the f shell may be partly filled, and this calculation can't be relied on for which of its orbitals are filled.", "No hyperfine field is given, since at Np it usually comes mostly from the 5f electrons' orbital moment, which needs spin–orbit coupling.", "The remaining notes are on the crystal's structure and ground state.", "The magnetic order is undecided, since the states that were compared may fill their orbitals differently."]}, "run_times": {"this_property": ["r²SCAN+rVV10 single point with electric field gradients (14 atoms, 108 k-points, spin-polarised, 800 eV cutoff): 1.8 min on 16 vCPUs (AMD EPYC)."]}}